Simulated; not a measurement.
{"formula": "GaP3O9", "space_group": "Cc", "property": "elastic stiffness", "method": {"name": "r²SCAN, from the stresses under strains of about 1% with the atoms relaxed, at 0 K", "program": "dft", "known_error": "In our tests of r²SCAN on semiconductors and insulators without moments, the bulk modulus was typically 6% from the measured one (167 crystals), and the shear modulus 4%, mostly too high (57)."}, "notes": ["The constants are the independent ones, in Voigt's notation, with x along a and y in the plane of a and b.", "The first three moduli are a polycrystal's, as Hill's means of Reuss's and Voigt's bounds, and they give the sound speeds and the Debye temperature. The hydrostatic bulk modulus is a single crystal's, in the limit of zero pressure. The minimum conductivity is Cahill's estimate of what vibrations alone would carry in the same solid fully disordered, at high temperature, and isn't the crystal's.", "An elastically stable crystal can still have unstable vibrations.", "The remaining notes are on the crystal's structure and ground state.", "A crystal with this formula and space group has been made, but this one began from another, predicted structure, and needn't have the same arrangement of atoms.", "The gap in r²SCAN is typically 20 to 30% too narrow, by our tests."], "caution": "The crystal's structure or ground state is in some doubt; see the notes after the results.", "structure": {"cell": {"a": 13.005, "b": 6.403, "c": 9.331, "beta": 126.53}, "sites": [["Ga", "4a", 0, 0.239, 0], ["P", "4a", 0.1354, 0.1022, 0.8214], ["P", "4a", 0.2432, 0.4513, 0.7362], ["P", "4a", 0.3628, 0.0859, 0.676], ["O", "4a", 0.026, 0.1154, 0.8327], ["O", "4a", 0.1186, 0.0378, 0.1819], ["O", "4a", 0.1524, 0.4046, 0.0892], ["O", "4a", 0.1656, 0.3294, 0.7906], ["O", "4a", 0.2653, 0.0525, 0.0084], ["O", "4a", 0.2783, 0.2832, 0.6465], ["O", "4a", 0.3589, 0.4596, 0.4028], ["O", "4a", 0.3988, 0.0277, 0.3392], ["O", "4a", 0.4684, 0.1514, 0.6659]], "relaxed_in": "r²SCAN", "starting_structure": "a calculated one from the Alexandria database"}, "values": {"bulk_modulus_GPa": 69.7, "shear_modulus_GPa": 53.9, "young_modulus_GPa": 129, "poisson_ratio": 0.19, "elastically_stable": true, "elastic_constants_GPa": {"C11": 148, "C12": 47.9, "C13": 23.8, "C22": 158, "C23": 42.1, "C33": 113, "C44": 47.9, "C55": 56.4, "C66": 68.3, "C15": -15.4, "C25": -5.8, "C35": -5.6, "C46": -0.2}, "density_g_per_cm3": 3.26, "hydrostatic_bulk_modulus_GPa": 67.6, "bulk_modulus_bounds_GPa": [67.6, 71.9], "shear_modulus_bounds_GPa": [52.9, 54.9], "universal_anisotropy_index": 0.25, "bulk_over_shear_modulus": 1.29, "young_moduli_along_x_y_z_GPa": [129, 132, 100], "linear_compressibilities_along_x_y_z_per_TPa": [4.9, 3.11, 6.8], "longitudinal_sound_speed_km_per_s": 6.59, "transverse_sound_speed_km_per_s": 4.06, "mean_sound_speed_km_per_s": 4.48, "debye_temperature_K": 583, "minimum_lattice_thermal_conductivity_W_per_m_K": 1.6}, "ground_state": {"method": "r²SCAN", "program": "dft", "energy_above_hull_meV_per_atom": 8, "magnetic_order": "none"}, "notes_on_the_results": {"notes": ["The remaining notes are on the crystal's structure and ground state.", "The crystal lies 8 meV per atom above another structure of this formula, one from the Materials Project in space group Cc too but with its atoms arranged differently."]}, "run_times": {"this_property": ["r²SCAN relaxation in a fixed cell for the elastic constants, 9 runs (26 atoms, 60 k-points): from 15 s (3 steps) to 45 s (7 steps) on 16 vCPUs, summing to 5.1 min."]}}